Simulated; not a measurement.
{"formula": "YbClF", "space_group": "P4/nmm", "property": "Seebeck coefficient against doping and temperature", "of": {"carriers": "electrons"}, "method": {"name": "Boltzmann equation at a constant relaxation time, on HSE06's bands with spin–orbit coupling, as our own script fitted them to its levels and r²SCAN's", "program": "The DFT code and BoltzTraP2 26.3.1", "known_error": "In our tests on 16 doped crystals with gaps under 1 eV in r²SCAN, it missed 66 measured coefficients by 20 μV/K in the median, and nine in ten by under 70."}, "notes": ["BoltzTraP2 interpolated the bands from 90 k-points that symmetry leaves distinct, and misses further points near the edges by about 1 meV.", "Each mass is that of one parabolic band with as many electrons and the same conductivity or Seebeck coefficient.", "The values without an axis are for grains of all orientations side by side.", "While one sign of carrier conducts, the coefficient depends on how the relaxation time changes with energy, and not on its length. The second set of values has scattering in proportion to the density of states, which in doped crystals missed measurements by more, nearly always falling short, and sometimes had the wrong sign.", "Doping only moves the Fermi level in the static crystal's bands, which is crude at 10²¹ per cm³. Phonon drag and polarons are left out, and whether the crystal can be so doped or so heated isn't calculated.", "The remaining notes are on the crystal's structure and ground state.", "r²SCAN binds trivalent Yb too weakly, by about 0.6 eV for each Yb atom beyond its usual error, and divalent YbCl₂ by 0.4, in our tests against measurement.", "r²SCAN puts ytterbium's filled 4f states too high, so the real gap may be much wider than r²SCAN's.", "With spin–orbit coupling a gap in r²SCAN is usually too narrow, so it needn't be nearer the real one than the gap without."], "caution": "Some of these results are doubtful; see the notes after them.", "values": {"net_doping_per_cm3": [1e+18, 1e+19, 1e+20, 1e+21], "seebeck_coefficient_microvolt_per_K": {"300 K": [-412, -221, -73, null], "600 K": [-505, -309, -136, null], "900 K": [-564, -368, -186, null]}, "seebeck_coefficient_with_scattering_by_density_of_states_microvolt_per_K": {"300 K": [-364, -179, -48, null], "600 K": [-454, -260, -92, null], "900 K": [-506, -310, -130, null]}, "seebeck_coefficient_by_axis_microvolt_per_K": {"a": {"300 K": [-412, -221, -73, null], "600 K": [-504, -309, -135, null], "900 K": [-564, -367, -184, null]}, "c": {"300 K": [-412, -221, -73, null], "600 K": [-506, -310, -138, null], "900 K": [-568, -372, -190, null]}}, "conductivity_over_relaxation_time_1e18_per_ohm_m_s": {"300 K": [0.055, 0.55, 5.4, null], "600 K": [0.054, 0.54, 5.4, null], "900 K": [0.054, 0.54, 5.4, null]}, "conductivity_over_relaxation_time_by_axis_1e18_per_ohm_m_s": {"a": {"300 K": [0.065, 0.65, 6.4, null], "600 K": [0.064, 0.64, 6.4, null], "900 K": [0.064, 0.64, 6.3, null]}, "c": {"300 K": [0.034, 0.34, 3.4, null], "600 K": [0.034, 0.34, 3.4, null], "900 K": [0.034, 0.34, 3.4, null]}}, "fermi_level_above_the_conduction_band_bottom_eV": {"300 K": [-0.06, 0.01, 0.14, null], "600 K": [-0.17, -0.05, 0.13, null], "900 K": [-0.31, -0.12, 0.1, null]}, "conductivity_mass_in_electron_masses": {"300 K": [0.51, 0.51, 0.52, null], "600 K": [0.52, 0.52, 0.52, null], "900 K": [0.52, 0.52, 0.53, null]}, "seebeck_mass_in_electron_masses": {"300 K": [0.53, 0.53, 0.54, null], "600 K": [0.55, 0.55, 0.57, null], "900 K": [0.58, 0.58, 0.61, null]}, "highest_power_factor_over_relaxation_time_1e10_W_per_m_K2_s": {"300 K": 3.2, "600 K": 12, "900 K": 24}, "doping_at_that_power_factor_per_cm3": {"300 K": 3e+19, "600 K": 5e+20, "900 K": 6e+20}, "seebeck_coefficient_at_that_power_factor_microvolt_per_K": {"300 K": -131, "600 K": -65, "900 K": -88}, "with_a_coefficient_of_at_least_100_microvolt_per_K": {"highest_power_factor_over_relaxation_time_1e10_W_per_m_K2_s": {"600 K": 11, "900 K": 24}, "doping_at_that_power_factor_per_cm3": {"600 K": 2e+20, "900 K": 4e+20}, "seebeck_coefficient_at_that_power_factor_microvolt_per_K": {"600 K": -102, "900 K": -100}}, "gap_of_these_bands_eV": 2.61}, "structure": {"origin_choice": 2, "cell": {"a": 3.883, "c": 6.83}, "sites": [["Yb", "2c", 0.25, 0.25, 0.2045], ["Cl", "2c", 0.25, 0.25, 0.6445], ["F", "2a", 0.75, 0.25, 0]], "relaxed_in": "r²SCAN", "starting_structure": "a calculated one from the Materials Project"}, "ground_state": {"method": "r²SCAN", "program": "dft", "energy_above_hull_meV_per_atom": 0, "magnetic_order": "none"}, "notes_on_the_results": {"notes": ["The bands are r²SCAN's, corrected by a fit to HSE06's own levels at 42 k-points. Near the edges the fit misses a point that is left out of it by about 3 meV, on average.", "The bands have a gap of 2.61 eV, against a gap of 0.50 eV in r²SCAN with spin–orbit coupling. HSE06 places f bands only roughly, so these results would be unreliable if the narrow f bands of Yb lay near a band edge, which this calculation doesn't tell.", "Within 0.3 eV of their bottom, the conduction bands have minima at Γ (one valley) and at Γ (one valley, 0.25 eV higher).", "A null Seebeck coefficient at one doping is where the Fermi level would lie over 0.5 eV beyond the gap, which wasn't calculated.", "The highest power factor is sought among the dopings of 10¹⁷ to 10²¹ per cm³ that give the coefficient the carriers' own sign, and leave the Fermi level within 0.5 eV of the gap. At 600 and 900 K its coefficient is under 100 μV/K in size, so the carriers' own conduction of heat would leave a poor thermoelectric."]}, "run_times": {"this_property": ["r²SCAN+SOC single point with band energies, 2 runs (6 atoms, 192 k-points): 5 s (bands at 60 k-points) and 17 s (bands at 50 k-points) on 16 vCPUs.", "r²SCAN+SOC single point with band energies, 3 runs (6 atoms, 192 k-points): from 18 s (bands at 12 k-points) to 23 s (bands at 20 k-points) on 4 vCPUs (Intel Xeon), summing to 60 s.", "Gaussian-process model of a hybrid's correction to the bands, 3 runs: 1 to 2 s each on 4 vCPUs (AMD EPYC), summing to 4 s.", "HSE06+SOC single point with band energies, 2 runs (6 atoms, 75 k-points, light settings): 5.3 min (bands at 12 k-points) and 7.1 min (bands at 18 k-points) on 16 vCPUs (Intel Xeon).", "BoltzTraP2, band interpolation and Boltzmann transport (6 atoms, 10 bands, 90 irreducible k-points): 6 s on 4 vCPUs (AMD EPYC).", "BoltzTraP2, band interpolation and search for valleys (6 atoms, 10 bands, 90 irreducible k-points): 3 s on 4 vCPUs (AMD EPYC).", "Together these used 3.5 vCPU-hours."]}}